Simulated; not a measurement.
{"conductor": "Mo (bcc)", "grain_boundary": "asymmetric 52.2° boundary (3 -4 0)/(2 -11 10) (Σ75)", "guest": "F", "series": ["F at the asymmetric 52.2° boundary (3 -4 0)/(2 -11 10) (Σ75) of Mo (bcc)", "1.34 guests per nm² at the asymmetric 52.2° boundary (3 -4 0)/(2 -11 10) (Σ75) of Mo (bcc)"], "method_of_the_energies": "Plane-wave PAW DFT in our DFT code, at 0 K, without vibrations or spin–orbit coupling. The periodic cell has 298 atoms, and two boundaries about 16 Å apart, which an inversion makes alike. r²SCAN relaxed its atoms (to 0.015 eV/Å, on a coarser mesh, and without the program's test for saddles) and its third vector. The energies are single points on a mesh of 14 k-points in the whole zone, in a single layer along the normal, with a Gaussian smearing of 0.15 eV extrapolated to none, and with the search for lower electronic states on. Those in PBEsol and RPBE are on r²SCAN's structures, scaled evenly to each method's own bulk volume. The plane waves fade out smoothly around 570 eV in r²SCAN, 510 eV in PBEsol and 510 eV in RPBE. The segregation energy is the mean cost of moving a guest to the boundary from the perfect crystal, so a negative one favours the boundary. In the perfect crystal the guest has the lowest of 3 forms that r²SCAN relaxed, in holes that a learned potential proposed or in an atom's place. That cell is fixed, and has 144 sites and 64 k-points. Any of the host's atoms that are gained or lost count at the bulk's energy. The clean boundary has the same cutoffs and k-points.", "method_of_the_resistance": "Landauer transmission at zero bias between two semi-infinite perfect crystals, from plane-wave PAW DFT in our DFT code, in r²SCAN, PBEsol and LAK (the meta-GGA of Lebeda, Aschebrock and Kümmel), all on one structure. The junction's potential comes from a slab of 438 atoms, with about 15 Å or more of each crystal, k-points that span 38 Å or more, a Gaussian smearing of 0.1 eV and no search for lower electronic states. Each crystal's potential comes from a bulk run of its own. The plane waves fade out smoothly around 570 eV in r²SCAN, 510 eV in PBEsol and 570 eV in LAK. The conductance per area, G, is averaged over the electrons' energies at 300 K, with the atoms at rest, and is summed over 32 inequivalent k-points in r²SCAN, on a fixed mesh of 10×6. With G₁ and G₂ the perfect crystals' ballistic conductances, the specific resistance is 1/G − (1/G₁ + 1/G₂)/2, a formula that takes the arriving electrons' directions to be randomised. 1 fΩ m² is 10⁻¹⁵ Ω m². The junction is one boundary of the periodic cell, cut midway to the next on each side, and not relaxed again. The program's second, refined self-consistent run was left out.", "structure_found_by": "The clean boundary is the lowest that r²SCAN relaxed after a search on learned potentials. Each of its repeats was given 2 guests. 2 independent searches, and one more from their best, made 1,670 trials on the learned PET-MAD-XS, many with annealing, that varied the guests' places and the host's atoms. The learned PET-MAD ranked the best, and another learned potential annealed the lowest again. r²SCAN relaxed 8 candidates, and this is the lowest that ended soundly, as the relaxation's mesh ranked them. No larger repeat was tried, and the search kept the boundary to a layer about 10 Å thick. The host could rebuild, so the added resistance includes any change of the host's own form, and the segregation energy any gain that the clean boundary's search had missed.", "tests": "For three lone O and C atoms at such boundaries in Ru and Cu, finer meshes at the boundary changed the segregation energy by at most 0.025 eV (2.5%). A finer sum over k-points, with 15 Å of each crystal in place of 11, changed the added resistance by at most 3% of itself. Thicker grains weren't tested with a guest. Without one, grains about 1.7 times as thick changed the resistance by 7% in MoSi2, by 4% in Cu and by under 2% in seven other conductors. On 15 ordered grain boundaries in 11 conductors, 25 Å of each crystal in the slab changed the resistance by at most 0.5%. As a second code, SIESTA with TBtrans repeated 21 of our smaller general boundaries and faults in PBEsol, on the same structures and by the same formula. Of those, 9 had guests, and all were drawn at random. Our DFT code's whole resistance differed from SIESTA's by a median 0.9%, and by at most 19%.", "lab_check": "We found no usable measurement of what a known amount of an impurity adds to a boundary's resistance. On elemental metals' clean boundaries this method missed its lab check, as in earlier studies, since real polycrystals resisted up to several times as much. These energies haven't been compared with measurements.", "geometry": {"chosen": "At random, from the boundaries with unlike planes on the two sides that fit a small periodic cell, are turned by over 15° and lie over 10° from a symmetric one, leaving out those near Σ3 to Σ11. It stands for a general boundary, but isn't a draw from a real film's.", "lower grain": {"plane": "(3 -4 0)", "along_x": "[0 0 -1]"}, "upper grain": {"plane": "(2 -11 10)", "along_x": "[-1 -2 -2]"}, "disorientation_deg": 52.2, "that_smallest_equivalent_rotation's_axis_from_the_boundary's_normal_deg": 90, "sigma": 75, "largest_strain_of_either_grain_in_the_plane_percent": 0.0, "r²SCAN_lattice_constants_A": [3.151, 3.151, 3.151]}, "guests_per_nm2": 1.34, "segregation_energy_eV": {"r²SCAN": -3.24, "PBEsol": -3.06, "RPBE": -2.91}, "resistance": {"r²SCAN": {"specific_resistance_fOhm_m2": 1.03, "conductance_per_fOhm_m2": 0.5324, "perfect_crystal's_ballistic_conductance_per_fOhm_m2": {"lower grain": 1.19, "upper grain": 1.17}, "percent_of_channels_reflected": {"lower grain": 55.1, "upper grain": 54.4}, "percent_that_must_reflect_for_want_of_a_channel_at_the_same_wavevector_of_this_cell": {"lower grain": 6.0, "upper grain": 4.0}, "change_in_the_resistance_on_every_other_k_point_percent": -0.1}, "PBEsol": {"specific_resistance_fOhm_m2": 0.984, "conductance_per_fOhm_m2": 0.5536, "perfect_crystal's_ballistic_conductance_per_fOhm_m2": {"lower grain": 1.22, "upper grain": 1.21}, "percent_of_channels_reflected": {"lower grain": 54.8, "upper grain": 54.1}, "percent_that_must_reflect_for_want_of_a_channel_at_the_same_wavevector_of_this_cell": {"lower grain": 5.0, "upper grain": 4.0}, "change_in_the_resistance_on_every_other_k_point_percent": 0.2}, "LAK": {"specific_resistance_fOhm_m2": 1.09, "conductance_per_fOhm_m2": 0.5078, "perfect_crystal's_ballistic_conductance_per_fOhm_m2": {"lower grain": 1.15, "upper grain": 1.13}, "percent_of_channels_reflected": {"lower grain": 55.7, "upper grain": 55.0}, "percent_that_must_reflect_for_want_of_a_channel_at_the_same_wavevector_of_this_cell": {"lower grain": 6.0, "upper grain": 4.0}, "change_in_the_resistance_on_every_other_k_point_percent": 0.0}}, "its_range_across_methods_as_percent_of_their_mean": 10.2, "resistivity_that_one_such_boundary_across_a_line_every_10_nm_would_add_uOhm_cm": {"r²SCAN": 10.3, "PBEsol": 9.84, "LAK": 10.9}, "the_clean_boundary": {"r²SCAN_energy_J_m2": 2.03, "specific_resistance_fOhm_m2": {"r²SCAN": 0.945, "PBEsol": 0.906, "LAK": 0.999}}, "added_resistance": {"fOhm_m2": {"r²SCAN": 0.085, "PBEsol": 0.078, "LAK": 0.09}, "as_percent_of_the_clean": {"r²SCAN": 9.0, "PBEsol": 8.6, "LAK": 9.0}, "agreement": "Every method has the resistance rise.", "fOhm_m2_on_every_other_k_point": {"r²SCAN": 0.087, "PBEsol": 0.08, "LAK": 0.093}}, "the_boundary": {"about": "In r²SCAN, against the perfect crystal with as many atoms. An atom is disturbed if its dozen or so nearest neighbours lie, as a root mean square, over 0.27 Å from their places on either side. Those counts, the distances and the holes are of the host's atoms alone. A guest's neighbours reach to 1.25 times its shortest bond to another element, allowing for the atoms' sizes.", "guests": [{"height_over_the_boundary's_plane_A": 0.3, "neighbours_A": [["Mo", 2.11], ["Mo", 2.23], ["Mo", 2.32], ["Mo", 2.36]], "Voronoi_volume_A3": 13.8, "Bader_charge_e": -0.81}, {"height_over_the_boundary's_plane_A": 0.7, "neighbours_A": [["Mo", 2.17], ["Mo", 2.18], ["Mo", 2.32], ["Mo", 2.42], ["F", 2.48], ["Mo", 2.58]], "Voronoi_volume_A3": 12.8, "Bader_charge_e": -0.81}], "the_guest_in_the_bulk": {"sort": "in an atom's place", "neighbours_A": [["Mo", 2.16], ["Mo", 2.32], ["Mo", 2.32], ["Mo", 2.33], ["Mo", 2.34]], "Voronoi_volume_A3": 14.8, "Bader_charge_e": -0.79}, "with_the_guests": {"repeat's_area_A2": 148.9, "excess_volume_A3_per_A2": 0.33, "disturbed_atoms_per_nm2": 30.9, "thickness_of_their_layer_A": 5.3, "change_in_pairs_within_3.8_A_per_nm2": {"Mo–Mo": -12.1}, "shortest_distances_A": {"Mo–Mo": {"here": 2.47, "in_the_bulk": 2.73}}, "roomiest_hole's_distance_to_its_atoms_A": {"here": 2.41, "in_the_bulk": 1.76}}, "clean": {"repeat's_area_A2": 148.9, "excess_volume_A3_per_A2": 0.23, "disturbed_atoms_per_nm2": 31.6, "thickness_of_their_layer_A": 5.2, "change_in_pairs_within_3.8_A_per_nm2": {"Mo–Mo": -7.4}, "shortest_distances_A": {"Mo–Mo": {"here": 2.39, "in_the_bulk": 2.73}}, "roomiest_hole's_distance_to_its_atoms_A": {"here": 2.23, "in_the_bulk": 1.76}}}, "structure": {"repeat_in_the_plane_A": [[9.4523, 0.0, 0.0], [-3.1508, 15.7539, 0.0]], "lower_crystal": {"fills_the_heights_below_A": -0.158, "vectors_A": [[-3.1508, 0.0, 0.0], [0.0, -15.7539, 0.0], [1.5754, -2.2055, 0.3151]], "atoms_A": [["Mo", 1.575, 7.877, 0.0]]}, "atoms_between_A": [["Mo", 1.577, 7.877, -0.001], ["Mo", -1.575, 7.877, 0.0], ["Mo", 4.724, 7.876, 0.001], ["Mo", 0.027, 5.681, 0.295], ["Mo", 3.174, 5.683, 0.297], ["Mo", 6.323, 5.684, 0.302], ["Mo", 1.608, 3.474, 0.603], ["Mo", 4.758, 3.48, 0.606], ["Mo", 7.909, 3.475, 0.609], ["Mo", 3.16, 1.258, 0.921], ["Mo", 0.01, 1.258, 0.923], ["Mo", 6.315, 1.254, 0.929], ["Mo", -1.599, 14.807, 1.266], ["Mo", 1.558, 14.802, 1.266], ["Mo", 4.707, 14.806, 1.273], ["Mo", -0.039, 12.611, 1.588], ["Mo", 6.26, 12.61, 1.592], ["Mo", 3.112, 12.605, 1.602], ["Mo", -1.607, 10.396, 1.909], ["Mo", 1.543, 10.383, 1.912], ["Mo", 4.691, 10.394, 1.921], ["Mo", 0.004, 8.178, 2.216], ["Mo", 6.296, 8.185, 2.236], ["Mo", 3.159, 8.179, 2.236], ["Mo", 7.912, 6.0, 2.526], ["Mo", 1.619, 5.997, 2.533], ["Mo", 4.762, 5.995, 2.541], ["Mo", 6.355, 3.808, 2.787], ["Mo", 0.055, 3.808, 2.792], ["Mo", 3.2, 3.806, 2.793], ["Mo", 4.759, 1.558, 3.073], ["Mo", 1.593, 1.56, 3.099], ["Mo", 7.906, 1.558, 3.099], ["Mo", -0.051, 15.109, 3.477], ["Mo", 3.108, 15.103, 3.502], ["Mo", 6.245, 15.109, 3.503], ["Mo", 1.501, 12.943, 3.79], ["Mo", -1.65, 12.961, 3.793], ["Mo", 4.646, 12.975, 3.815], ["Mo", -0.067, 10.746, 4.066], ["Mo", 6.233, 10.738, 4.073], ["Mo", 3.08, 10.721, 4.096], ["Mo", -1.592, 8.495, 4.434], ["Mo", 1.606, 8.472, 4.456], ["Mo", 4.74, 8.483, 4.491], ["Mo", 0.084, 6.256, 4.766], ["Mo", 6.364, 6.283, 4.792], ["Mo", 3.228, 6.265, 4.839], ["Mo", 7.993, 4.101, 4.972], ["Mo", 4.843, 4.063, 4.977], ["Mo", 1.69, 4.099, 5.011], ["Mo", 3.259, 1.879, 5.151], ["Mo", 6.403, 1.886, 5.163], ["Mo", 0.078, 1.89, 5.188], ["Mo", 1.406, 15.415, 5.711], ["Mo", -1.784, 15.379, 5.816], ["Mo", 4.53, 15.407, 5.964], ["Mo", 6.07, 13.265, 6.088], ["Mo", -0.188, 13.335, 6.093], ["Mo", 2.918, 13.298, 6.116], ["Mo", 4.556, 11.077, 6.186], ["Mo", -1.725, 11.124, 6.198], ["Mo", 1.419, 11.074, 6.206], ["Mo", -0.008, 8.764, 6.444], ["Mo", 6.383, 8.911, 6.579], ["Mo", 3.166, 8.853, 6.669], ["Mo", 8.054, 6.454, 6.998], ["Mo", 4.786, 6.299, 7.051], ["Mo", 6.556, 4.302, 7.192], ["Mo", 1.731, 6.623, 7.199], ["Mo", 1.858, 1.866, 7.2], ["Mo", 3.375, 4.152, 7.225], ["Mo", 5.086, 1.906, 7.247], ["Mo", 0.299, 4.408, 7.271], ["Mo", 8.229, 2.184, 7.318], ["F", 4.858, 8.107, 8.134], ["Mo", 1.431, 9.444, 8.44], ["F", 7.304, 7.885, 8.449], ["Mo", 5.716, 11.08, 8.459], ["Mo", 3.071, 11.651, 8.477], ["Mo", -2.174, 13.212, 8.484], ["Mo", 0.415, 12.377, 8.49], ["Mo", -1.142, 10.26, 8.496], ["Mo", 4.572, 13.923, 8.556], ["Mo", 1.952, 14.677, 8.574], ["Mo", -0.675, 15.412, 8.727], ["Mo", 9.256, 0.305, 8.921], ["Mo", 6.559, 1.027, 9.193], ["Mo", 3.8, 1.918, 9.383], ["Mo", 1.202, 2.709, 9.428], ["Mo", 5.369, 4.122, 9.521], ["Mo", 8.025, 3.373, 9.55], ["Mo", 2.764, 4.946, 9.625], ["Mo", 0.124, 5.588, 9.71], ["Mo", 6.993, 6.217, 9.823], ["Mo", 4.365, 7.06, 10.036], ["Mo", 1.822, 7.724, 10.188], ["Mo", -0.745, 8.471, 10.333], ["Mo", 6.064, 9.274, 10.438], ["Mo", 3.495, 9.997, 10.476], ["Mo", 0.879, 10.753, 10.653], ["Mo", -1.74, 11.492, 10.688], ["Mo", 5.08, 12.239, 10.734], ["Mo", 2.443, 12.951, 10.782], ["Mo", -0.184, 13.696, 10.851], ["Mo", -2.821, 14.41, 10.951], ["Mo", 3.979, 15.107, 11.083], ["Mo", 4.478, 0.086, 11.22], ["Mo", 1.821, 0.825, 11.328], ["Mo", 8.649, 1.546, 11.446], ["Mo", 5.991, 2.288, 11.58], ["Mo", 3.367, 3.054, 11.688], ["Mo", 0.737, 3.782, 11.775], ["Mo", 7.544, 4.497, 11.869], ["Mo", 4.933, 5.252, 11.962], ["Mo", 2.314, 5.967, 12.101], ["Mo", -0.304, 6.696, 12.199], ["Mo", 6.538, 7.436, 12.311], ["Mo", 3.931, 8.17, 12.419], ["Mo", 1.329, 8.928, 12.565], ["Mo", -1.277, 9.656, 12.653], ["Mo", 5.568, 10.405, 12.73], ["Mo", 2.959, 11.15, 12.844], ["Mo", 0.32, 11.902, 12.948], ["Mo", -2.304, 12.631, 13.033], ["Mo", 4.514, 13.352, 13.12], ["Mo", 1.879, 14.086, 13.221], ["Mo", -0.759, 14.821, 13.322], ["Mo", 6.05, 15.541, 13.432], ["Mo", 6.572, 0.521, 13.548], ["Mo", 3.924, 1.253, 13.656], ["Mo", 1.288, 1.983, 13.762], ["Mo", 8.111, 2.719, 13.87], ["Mo", 5.483, 3.456, 13.983], ["Mo", 2.856, 4.191, 14.082], ["Mo", 0.222, 4.923, 14.189], ["Mo", 7.055, 5.663, 14.284], ["Mo", 4.443, 6.401, 14.399], ["Mo", 1.831, 7.132, 14.515], ["Mo", -0.79, 7.874, 14.619], ["Mo", 6.047, 8.619, 14.722], ["Mo", 3.443, 9.363, 14.83], ["Mo", 0.823, 10.1, 14.94], ["Mo", -1.806, 10.84, 15.046], ["Mo", 5.024, 11.58, 15.148], ["Mo", 2.403, 12.312, 15.246], ["Mo", -0.223, 13.043, 15.352], ["Mo", 6.601, 13.779, 15.448], ["Mo", 3.965, 14.507, 15.556], ["Mo", 1.329, 15.237, 15.66], ["Mo", 1.844, 0.212, 15.768]], "upper_crystal": {"fills_the_heights_above_A": 15.82, "vectors_A": [[-9.4523, 0.0, 0.0], [3.1508, -15.7539, 0.0], [-2.6256, 0.7352, 0.105]], "atoms_A": [["Mo", 1.844, 0.212, 15.768]]}}, "run_times": ["search for the boundary's low forms, on the learned potentials PET-MAD-XS and PET-MAD, 3 runs: 4,769 to 4,845 s each on 32 vCPUs (AMD EPYC).", "anneals by molecular dynamics, and relaxations with a learned potential, and not DFT (298 atoms): 805 s on one shared H100.", "r²SCAN relaxation of a form of the boundary, in our DFT code, 3 runs (298 atoms): 523 to 2,018 s each on 32 vCPUs (AMD EPYC, Intel Xeon).", "r²SCAN single points of the grains' perfect crystals, in our DFT code, 2 runs (1 atoms): 6 to 13 s each on one H200.", "r²SCAN relaxation of a form of the boundary, in our DFT code, 5 runs (298 atoms): 27 to 38 s each on one H100.", "r²SCAN relaxation of the clean boundary, in our DFT code (294 atoms): 18 s on one H200.", "relaxations of the guest in the perfect crystal's holes, on the learned potential PET-MAD (145 atoms): 76 s on 32 vCPUs (AMD EPYC).", "r²SCAN relaxation of the guest in the perfect crystal, in our DFT code, 3 runs (144 to 145 atoms): 24 to 29 s each on one H200.", "r²SCAN single point of the perfect supercell, in our DFT code, 2 runs (144 atoms): 13 to 64 s each on one H200.", "r²SCAN single point of the guest in the perfect crystal, in our DFT code (144 atoms): 110 s on one H200.", "PBEsol relaxation of the bulk, in our DFT code (1 atoms): 7 s on 16 vCPUs (AMD EPYC).", "PBEsol single point of the guest in the perfect crystal, in our DFT code (144 atoms): 56 s on one H200.", "PBEsol single point of the perfect supercell, in our DFT code (144 atoms): 38 s on one H200.", "RPBE relaxation of the bulk, in our DFT code (1 atoms): 9 s on 16 vCPUs (AMD EPYC).", "RPBE single point of the guest in the perfect crystal, in our DFT code (144 atoms): 60 s on one H200.", "RPBE single point of the perfect supercell, in our DFT code (144 atoms): 38 s on one H200.", "r²SCAN single point of the bicrystal with its guests, in our DFT code (298 atoms): 213 s on one H100.", "PBEsol single point of the bicrystal with its guests, in our DFT code (298 atoms): 105 s on one H100.", "PBEsol single points of the grains' perfect crystals, in our DFT code (1 atoms): 12 s on one H200.", "RPBE single point of the bicrystal with its guests, in our DFT code (298 atoms): 104 s on one H100.", "RPBE single points of the grains' perfect crystals, in our DFT code (1 atoms): 12 s on one H200.", "r²SCAN single point of the bicrystal, in our DFT code (294 atoms): 183 s on one H200.", "PBEsol single point of the bicrystal, in our DFT code (294 atoms): 83 s on one H200.", "RPBE single point of the bicrystal, in our DFT code (294 atoms): 97 s on one H100.", "r²SCAN transmission in our DFT code (438 atoms): 1,025 s on one H100.", "PBEsol transmission in our DFT code (438 atoms): 823 s on one H100.", "LAK transmission in our DFT code (438 atoms): 1,054 s on one H100.", "r²SCAN transmission in our DFT code (436 atoms): 541 s on one H200.", "PBEsol transmission in our DFT code (436 atoms): 451 s on one H200.", "LAK transmission in our DFT code (436 atoms): 591 s on one H200.", "r²SCAN relaxation of the boundary with its guests taken out again, in our DFT code (294 atoms): 70 s on one H100."]}